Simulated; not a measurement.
{"formula": "TaIrPd2", "space_group": "Amm2", "property": "Mössbauer parameters", "of": {"nucleus": "193Ir"}, "method": {"name": "r²SCAN", "program": "dft", "known_error": "These runs use's own PAW data, which differ from the ground state's."}, "notes": ["Spin–orbit coupling is left out, which can move the gradients at and beside Ta and Ir. In our tests it moved some heavy elements' by next to nothing, and Bi's in Bi₂Se₃ by over half."], "values": {"sites": {"Ir": {"isomer_shift_mm_per_s": 0.57, "quadrupole_splitting_mm_per_s": 2.46, "Vzz_1e21_V_per_m2": 15.9, "asymmetry": 0.18, "Vzz_axis": "at 17° to its shortest bond (to Ta)"}}}, "structure": {"cell": {"a": 4.495, "b": 5.613, "c": 9.545}, "sites": [["Ta", "2a", 0, 0, 0], ["Ta", "2b", 0.5, 0, 0.3196], ["Pd", "2a", 0, 0, 0.4949], ["Pd", "2b", 0.5, 0, 0.825], ["Pd", "4d", 0, 0.2488, 0.7459], ["Ir", "4e", 0.5, 0.2463, 0.5742]], "relaxed_in": "r²SCAN", "starting_structure": "a guess, made by putting other elements into a structure that a learned potential had relaxed, and scaling its cell"}, "ground_state": {"method": "r²SCAN", "program": "dft", "energy_above_hull_meV_per_atom": 50, "magnetic_order": "none"}, "notes_on_the_results": {"notes": ["The parameters are for atoms at rest. Velocities are for the γ ray of 73 keV. The splitting has the sign of eQVzz, for the ground level's tabulated quadrupole moment Q of +751 mb (Stone, IAEA, INDC(NDS)-0833, 2021).", "By Löwdin's projections in the DFT code, Ir's d orbitals hold 7.99 electrons, and dxy + dx²−y² − (dxz + dyz)/2 − dz² is +0.01, with z along the axis of Vzz. These counts move charge from anions to cations, so they compare only between sites with like neighbours, and to about 0.03 electron. A positive imbalance makes Vzz more positive, but uneven p orbitals, which aren't counted, often outweigh it.", "The isomer shift is against Ir metal, from the density at the nucleus by a straight line that is fitted to the measured shifts of 7 sites. So few sites make the known error itself unsure, and five of them are complex ions, which we calculated in salts of our own choice."]}, "run_times": {"this_property": ["r²SCAN single point with electric field gradients (8 atoms, 3,120 k-points): 2.4 min on 4 vCPUs (Intel Xeon).", "r²SCAN single point with electric field gradients on a coarser k-mesh as a check (8 atoms, 1,536 k-points): 2.3 min on 4 vCPUs (Intel Xeon).", "r²SCAN single point (8 atoms, 756 k-points): 60 s on 4 vCPUs (AMD EPYC).", "Together these used 23 vCPU-minutes."]}}